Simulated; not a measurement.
{"subject": "A step of wet etching: the Si–O bond of Si(OH)₃–OSi(OH)₂F, attacked in water by HF with H₃O⁺, with 3 further water molecules", "context": "The cluster is a free molecule that stands for one site of SiO₂, with no lattice to hold it. The etchant is met in acidified HF. Clusters and etchants are crossed systematically, so this needn't be a workable etch, and one step's rate isn't a film's etch rate.", "cluster_smiles": "O[Si](O)(F)[O:2][Si:1](O)(O)O", "etchant_smiles": "[FH:3].[OH3+]", "numbered_atoms": "1 is the centre, 2 leaves it, and 3 or an atom like it attacks. Protons on N, O, S and halogens are free to move, so the names are of the starting forms.", "total_charge": 1, "method": {"search": "A learned potential (OrbMol-v2), with a correction for the solvent that we fitted to DFT, searched at random for the complexes, intermediates and saddles, with protons passing directly or by way of the other molecules. It kept only paths on which the named etchant breaks the named bond, though a water may bind the centre too, and which leave the cluster's other bonds whole. So an attack by another of the molecules, on another bond or on a capping group may be faster. Most of that search ran on a quicker network that we taught to copy the potential, which then refined the lowest. All structures are closed shells, so no path by way of radicals, or of the solid's own electrons and holes, was searched.", "structures_and_vibrations": "B3LYP-D4 in PySCF, in a C-PCM continuum of water with SMD's radii (but at least 2 Å for metals), then converged the lowest candidates, followed each saddle downhill to both its ends by relaxations in short steps, and gave the vibrations, by differences of its forces. Its basis is def2-SVP on H to F, and def2-TZVP on heavier atoms without the main groups' f functions, with diffuse functions on N, chalcogens and halogens. Every structure, vibration and energy here is from DFT or beyond. ", "energies": "Final energies are single points by PySCF, in the def2-TZVPD basis with density fitting, in SMD's continuum of water at 25 °C, with SMD18's radii for Br and I and at least 2 Å for each metal. Elements past Kr have def2's scalar-relativistic core potentials, and there is no other relativity, no spin–orbit coupling and no counterpoise correction. The second continuum is C-PCM, with 1.2 times the van der Waals radii (1.32 Å for H, and at least 2.4 Å for metals) and no surface tensions. The values in a vacuum are on the same structures. There most ions with two or more negative charges don't bind their last electrons, which only the basis holds in. CCSD(T) is a composite estimate of its basis limit in a vacuum, with ωB97M-V's solvation energy added: Hartree–Fock in quadruple zeta, MP2's correlation extrapolated from triple and quadruple zeta (both by PySCF), and Psi4's DLPNO-CCSD(T) less its local MP2 in triple zeta, with its normal cut-offs, but for a tight one on pairs and looser ones on triples. The bases are jun-cc-pV(n+d)Z for H, B to F and Al to Cl, cc-pwCVnZ for the d block, and aug-cc-pwCVnZ less its highest diffuse shell for the heavier p block, with core potentials from Cu on. The d block's outer cores and the heavier p block's d shells are correlated, and other cores are frozen. On 14 small reactions of ours, the local approximation was 0.014 eV (0.6% of their mean size) from canonical CCSD(T) on average, and at most 0.04 eV (3%), and bound every complex a little too weakly.", "charges_and_bond_orders": "Charges, Wiberg's bond orders (both in intrinsic atomic orbitals) and frontier levels are ωB97M-V's in SMD. Atoms are numbered by their lines in that point's own structure, and angles are in degrees.", "free_energies": "A free energy adds to each method's energy the zero-point and thermal terms of a rigid rotor and harmonic oscillator, with Grimme's free-rotor entropy for soft modes, at 1 mol/L. Each state is the lowest arrangement that was found for it, with no symmetry number or entropy of conformers, so values are for one bond. Changes of conformer and of hydrogen bonds, the moves of protons away from an intermediate's centre or within the reactants' and products' complexes, and a metal's uptake of water are all taken to be fast.", "barriers_and_rates": "The barrier is the largest rise in free energy along the path, from the separate reactants, their complex, or any intermediate that is reached before that rise's top. B3LYP-D4, with estimated thermal terms, judges which minima off the path are so reached. But where such a minimum seemed deep enough to raise the barrier, and its way in lay within about 30 kJ/mol of that top, ωB97M-V at 25 °C settles it for all methods. Every method's barrier is along the path that is lowest by ωB97M-V, which needn't be its own lowest. Rates are Eyring's, with no tunnelling or recrossing. The continuum is that of pure water at 25 °C at every temperature, which is a rough stand-in for a hot or concentrated bath, and its own entropy is counted in the energy. Bringing molecules together costs a gas's entropy here, so a barrier from the separate reactants probably grows too fast with temperature, by roughly 15 kJ/mol in 100 K, and these rates give no reliable activation energy."}, "known_errors": "These calculations missed their check against measurements, in every method. On 31 measured rates of molecules in water, ωB97M-V's barriers are 13 kJ/mol (17%) off on average, which is over a hundredfold in rate. It orders 49 of 53 clearly different pairs of molecules' rates rightly, but its differences are about as far off as the measured ones are large. Against 19 etch rates of Si, Ge and their compounds, each taken as one site's barrier, it's 27 kJ/mol (30%) off, and orders only 16 of 21 clear pairs rightly, so it doesn't predict selectivities. Its 22 activation energies are 30 kJ/mol (51%) too low on average. No molecule tested an oxidation, fluoride's attack on Si, or any bond of Si or Ge but Si–O, and nothing tested HfO₂, ZrO₂, a low-k film or any III–V compound but AlN. For Si–O bonds, ωB97M-V's barriers are 13 kJ/mol (19%) too high on average for four methylsiloxanes with H₃O⁺ and OH⁻, but 30 (30%) too low against six etch rates of silica. In our own tests, three new searches in place of the one, with an earlier and less thorough way of following them up, moved 102 barriers by 4 kJ/mol (6%) on average, 13 of them by over 10, and by at most 26. Converging and vibrating the structures again in a triple-zeta basis on every atom moved 21 smaller cases' barriers by 1.2 kJ/mol (1.4%) on average, and by at most 4. The forces leave out the grid's response. Adding it, on a finer grid, moved 34 structures' free energies by 0.3 kJ/mol on average (0.4% of a typical barrier), and by at most 3.", "separate_reactants": {"about": "The zero of every level is the cluster alone at 1 mol/L, and the etchant together with its waters at 1 mol/L, each in the continuum. That leaves out the coming together of HF and H₃O⁺ from a dilute bath, whose free energy is +21 kJ/mol by ωB97M-V at 1 mol/L, from three waters round each.", "cluster": {"centre": "Si2", "centre's_charge": 1.98, "centre's_neighbours": [{"atoms": "Si2–O5", "group": "O(Si), which leaves", "length_ang": 1.629, "bond_order": 0.68, "charge": -1.03, "hydrogen_bonds_accepted": 0}, {"atoms": "Si2–O1", "group": "OH", "length_ang": 1.629, "bond_order": 0.76, "charge": -0.91, "hydrogen_bonds_accepted": 0, "angle_from_the_leaving_atom": 112}, {"atoms": "Si2–O3", "group": "OH", "length_ang": 1.634, "bond_order": 0.76, "charge": -0.91, "hydrogen_bonds_accepted": 0, "angle_from_the_leaving_atom": 104}, {"atoms": "Si2–O4", "group": "OH", "length_ang": 1.628, "bond_order": 0.76, "charge": -0.91, "hydrogen_bonds_accepted": 0, "angle_from_the_leaving_atom": 111}], "highest_filled_eV": -11.588, "lowest_empty_eV": 0.46, "imaginary_modes_counted_as_real_per_cm": ["20i"]}, "etchant_with_its_waters": {"molecules": "HF + H₃O⁺ + 3 H₂O", "highest_filled_eV": -12.274, "imaginary_modes_counted_as_real_per_cm": ["30i"]}}, "mechanism": "associative: the centre takes a new group, and the bond breaks afterwards", "lowest_path_found": [{"point": "the reactants' complex", "molecules": "Si₂H₅O₆F + F⁻ + 2 H₃O⁺ + 2 H₂O", "free_energy_at_25_C_kJ_per_mol": {"PBE0-D3(BJ)": 20.5, "r²SCAN-D4": 19.3, "LC-ωPBE-D3(BJ)": 31.4, "ωB97M-V in C-PCM": 37.2}, "energy_without_thermal_terms_by_ωB97M-V_kJ_per_mol": -63.8, "centre": "Si6", "centre's_charge": 1.97, "centre's_neighbours": [{"atoms": "Si6–O5", "group": "O(Si), which leaves", "length_ang": 1.627, "bond_order": 0.71, "charge": -1.02, "hydrogen_bonds_accepted": 0}, {"atoms": "Si6–O7", "group": "OH", "length_ang": 1.625, "bond_order": 0.78, "charge": -0.9, "hydrogen_bonds_accepted": 0, "angle_from_the_leaving_atom": 105}, {"atoms": "Si6–O8", "group": "OH", "length_ang": 1.63, "bond_order": 0.75, "charge": -0.9, "hydrogen_bonds_accepted": 1, "angle_from_the_leaving_atom": 110}, {"atoms": "Si6–O9", "group": "OH", "length_ang": 1.646, "bond_order": 0.71, "charge": -0.87, "hydrogen_bonds_accepted": 1, "angle_from_the_leaving_atom": 111}]}, {"point": "saddle 1", "what": "Between the two ends of its descents, Si6–F10 forms, H23 moves from O14 to O7 and H27 moves from F10 to O13.", "unstable_mode_per_cm": "221i", "that_mode_mostly_changes": ["Si6–F10", "F10–H27", "O13–H27"], "free_energy_at_25_C_kJ_per_mol": {"ωB97M-V": 59.9, "PBE0-D3(BJ)": 60.0, "r²SCAN-D4": 53.8, "LC-ωPBE-D3(BJ)": 65.4, "ωB97M-V in C-PCM": 65.0}, "centre": "Si6", "centre's_charge": 1.94, "centre's_neighbours": [{"atoms": "Si6–O5", "group": "O(Si), which leaves", "length_ang": 1.629, "bond_order": 0.67, "charge": -1.02, "hydrogen_bonds_accepted": 0}, {"atoms": "Si6–O7", "group": "OH", "length_ang": 1.698, "bond_order": 0.62, "charge": -0.86, "hydrogen_bonds_accepted": 1, "angle_from_the_leaving_atom": 97}, {"atoms": "Si6–O8", "group": "OH", "length_ang": 1.635, "bond_order": 0.78, "charge": -0.9, "hydrogen_bonds_accepted": 0, "angle_from_the_leaving_atom": 118}, {"atoms": "Si6–O9", "group": "OH", "length_ang": 1.656, "bond_order": 0.72, "charge": -0.88, "hydrogen_bonds_accepted": 1, "angle_from_the_leaving_atom": 115}, {"atoms": "Si6–F10", "group": "F", "length_ang": 2.19, "bond_order": 0.22, "charge": -0.61, "hydrogen_bonds_accepted": 1, "angle_from_the_leaving_atom": 83}], "other_changing_bonds": [{"atoms": "O7–H23", "length_ang": 1.537, "bond_order": 0.18}, {"atoms": "F10–H27", "length_ang": 1.242, "bond_order": 0.32}, {"atoms": "O13–H27", "length_ang": 1.121, "bond_order": 0.51}, {"atoms": "O14–H23", "length_ang": 1.034, "bond_order": 0.64}]}, {"point": "intermediate 1", "what": "an adduct", "molecules": "Si₂H₆O₆F₂ + H₃O⁺ + 3 H₂O", "free_energy_at_25_C_kJ_per_mol": {"ωB97M-V": 25.1, "PBE0-D3(BJ)": 29.2, "r²SCAN-D4": 24.3, "LC-ωPBE-D3(BJ)": 32.9, "ωB97M-V in C-PCM": 28.0}, "energy_without_thermal_terms_by_ωB97M-V_kJ_per_mol": -68.4, "centre": "Si6", "centre's_charge": 1.95, "centre's_neighbours": [{"atoms": "Si6–O5", "group": "O(Si), which leaves", "length_ang": 1.639, "bond_order": 0.66, "charge": -1.02, "hydrogen_bonds_accepted": 0}, {"atoms": "Si6–O7", "group": "OH₂", "length_ang": 1.924, "bond_order": 0.37, "charge": -0.69, "hydrogen_bonds_accepted": 0, "angle_from_the_leaving_atom": 87}, {"atoms": "Si6–O8", "group": "OH", "length_ang": 1.646, "bond_order": 0.75, "charge": -0.91, "hydrogen_bonds_accepted": 0, "angle_from_the_leaving_atom": 119}, {"atoms": "Si6–O9", "group": "OH", "length_ang": 1.669, "bond_order": 0.7, "charge": -0.87, "hydrogen_bonds_accepted": 1, "angle_from_the_leaving_atom": 120}, {"atoms": "Si6–F10", "group": "F", "length_ang": 1.705, "bond_order": 0.51, "charge": -0.61, "hydrogen_bonds_accepted": 1, "angle_from_the_leaving_atom": 93}]}, {"point": "saddle 2", "what": "Between the two ends of its descents, H22 moves from O11 to O5.", "unstable_mode_per_cm": "523i", "that_mode_mostly_changes": ["O11–H22", "O5–H22"], "free_energy_at_25_C_kJ_per_mol": {"ωB97M-V": 41.5, "PBE0-D3(BJ)": 46.3, "r²SCAN-D4": 38.3, "LC-ωPBE-D3(BJ)": 44.8, "ωB97M-V in C-PCM": 48.9}, "energy_without_thermal_terms_by_ωB97M-V_kJ_per_mol": -27.8, "note": "By ωB97M-V, with the thermal terms, it lies under a neighbouring minimum, and so is no barrier from that side.", "centre": "Si6", "centre's_charge": 1.95, "centre's_neighbours": [{"atoms": "Si6–O5", "group": "OH(Si), which leaves", "length_ang": 1.872, "bond_order": 0.41, "charge": -0.91, "hydrogen_bonds_accepted": 0}, {"atoms": "Si6–O7", "group": "OH₂", "length_ang": 1.721, "bond_order": 0.56, "charge": -0.73, "hydrogen_bonds_accepted": 0, "angle_from_the_leaving_atom": 86}, {"atoms": "Si6–O8", "group": "OH", "length_ang": 1.649, "bond_order": 0.75, "charge": -0.91, "hydrogen_bonds_accepted": 0, "angle_from_the_leaving_atom": 91}, {"atoms": "Si6–O9", "group": "OH", "length_ang": 1.655, "bond_order": 0.72, "charge": -0.89, "hydrogen_bonds_accepted": 0, "angle_from_the_leaving_atom": 86}, {"atoms": "Si6–F10", "group": "F", "length_ang": 1.67, "bond_order": 0.54, "charge": -0.63, "hydrogen_bonds_accepted": 0, "angle_from_the_leaving_atom": 175}], "other_changing_bonds": [{"atoms": "O5–H22", "length_ang": 1.175, "bond_order": 0.45}, {"atoms": "O11–H22", "length_ang": 1.25, "bond_order": 0.38}]}, {"point": "intermediate 2", "what": "an adduct", "molecules": "Si₂H₇O₆F₂⁺ + 4 H₂O", "free_energy_at_25_C_kJ_per_mol": {"ωB97M-V": 45.2, "PBE0-D3(BJ)": 51.1, "r²SCAN-D4": 44.4, "LC-ωPBE-D3(BJ)": 50.8, "ωB97M-V in C-PCM": 46.8}, "energy_without_thermal_terms_by_ωB97M-V_kJ_per_mol": -31.9, "centre": "Si6", "centre's_charge": 1.96, "centre's_neighbours": [{"atoms": "Si6–O5", "group": "OH(Si), which leaves", "length_ang": 1.961, "bond_order": 0.34, "charge": -0.86, "hydrogen_bonds_accepted": 0}, {"atoms": "Si6–O7", "group": "OH₂", "length_ang": 1.704, "bond_order": 0.59, "charge": -0.75, "hydrogen_bonds_accepted": 0, "angle_from_the_leaving_atom": 84}, {"atoms": "Si6–O8", "group": "OH", "length_ang": 1.64, "bond_order": 0.76, "charge": -0.9, "hydrogen_bonds_accepted": 0, "angle_from_the_leaving_atom": 89}, {"atoms": "Si6–O9", "group": "OH", "length_ang": 1.649, "bond_order": 0.72, "charge": -0.89, "hydrogen_bonds_accepted": 0, "angle_from_the_leaving_atom": 84}, {"atoms": "Si6–F10", "group": "F", "length_ang": 1.657, "bond_order": 0.55, "charge": -0.62, "hydrogen_bonds_accepted": 0, "angle_from_the_leaving_atom": 176}]}, {"point": "saddle 3", "what": "Between the two ends of its descents, Si6–O5 breaks and H27 moves from O7 to O12.", "unstable_mode_per_cm": "320i", "that_mode_mostly_changes": ["O12–H27", "O7–H27"], "free_energy_at_25_C_kJ_per_mol": {"ωB97M-V": 42.2, "PBE0-D3(BJ)": 47.2, "r²SCAN-D4": 40.2, "LC-ωPBE-D3(BJ)": 47.2, "ωB97M-V in C-PCM": 44.4}, "energy_without_thermal_terms_by_ωB97M-V_kJ_per_mol": -30.7, "note": "By ωB97M-V, with the thermal terms, it lies under a neighbouring minimum, and so is no barrier from that side.", "centre": "Si6", "centre's_charge": 1.96, "centre's_neighbours": [{"atoms": "Si6–O5", "group": "OH(Si), which leaves", "length_ang": 1.982, "bond_order": 0.33, "charge": -0.86, "hydrogen_bonds_accepted": 0}, {"atoms": "Si6–O7", "group": "OH₂", "length_ang": 1.693, "bond_order": 0.61, "charge": -0.77, "hydrogen_bonds_accepted": 0, "angle_from_the_leaving_atom": 84}, {"atoms": "Si6–O8", "group": "OH", "length_ang": 1.642, "bond_order": 0.76, "charge": -0.9, "hydrogen_bonds_accepted": 0, "angle_from_the_leaving_atom": 89}, {"atoms": "Si6–O9", "group": "OH", "length_ang": 1.651, "bond_order": 0.72, "charge": -0.89, "hydrogen_bonds_accepted": 0, "angle_from_the_leaving_atom": 83}, {"atoms": "Si6–F10", "group": "F", "length_ang": 1.658, "bond_order": 0.55, "charge": -0.62, "hydrogen_bonds_accepted": 0, "angle_from_the_leaving_atom": 177}], "other_changing_bonds": [{"atoms": "O7–H27", "length_ang": 1.149, "bond_order": 0.47}, {"atoms": "O12–H27", "length_ang": 1.271, "bond_order": 0.36}]}, {"point": "the products' complex", "molecules": "2 SiH₃O₃F + H₃O⁺ + 3 H₂O", "free_energy_at_25_C_kJ_per_mol": {"ωB97M-V": 16.8, "PBE0-D3(BJ)": 13.9, "r²SCAN-D4": 14.0, "LC-ωPBE-D3(BJ)": 26.2, "ωB97M-V in C-PCM": 21.4}, "energy_without_thermal_terms_by_ωB97M-V_kJ_per_mol": -71.2, "centre": "Si6", "centre's_charge": 2.02, "centre's_neighbours": [{"atoms": "Si6–O5", "group": "OH(Si), which leaves", "length_ang": 4.467, "bond_order": 0, "charge": -0.89, "hydrogen_bonds_accepted": 1}, {"atoms": "Si6–O7", "group": "OH", "length_ang": 1.623, "bond_order": 0.76, "charge": -0.9, "hydrogen_bonds_accepted": 1}, {"atoms": "Si6–O8", "group": "OH", "length_ang": 1.609, "bond_order": 0.82, "charge": -0.93, "hydrogen_bonds_accepted": 0}, {"atoms": "Si6–O9", "group": "OH", "length_ang": 1.646, "bond_order": 0.7, "charge": -0.87, "hydrogen_bonds_accepted": 1}, {"atoms": "Si6–F10", "group": "F", "length_ang": 1.601, "bond_order": 0.64, "charge": -0.58, "hydrogen_bonds_accepted": 0}]}], "barrier": {"at_25_C_kJ_per_mol": {"ωB97M-V": 59.9, "PBE0-D3(BJ)": 60.0, "r²SCAN-D4": 53.8, "LC-ωPBE-D3(BJ)": 65.4, "ωB97M-V in C-PCM": 65.0}, "range_over_the_methods_kJ_per_mol": 11.6, "that_range_as_percent_of_ωB97M-V's_barrier": 19, "by_ωB97M-V_it_runs": "from the separate reactants to saddle 1", "its_parts_by_ωB97M-V_kJ_per_mol": {"energy_in_a_vacuum": -82.8, "the_continuum": 54.6, "zero_point_energy": 22.8, "thermal_enthalpy": -6.9, "minus_T_times_entropy": 72.2}, "the_same_rise_by_the_structures'_B3LYP-D4_kJ_per_mol": 51.6}, "rates": [{"celsius": 25, "barrier_by_ωB97M-V_kJ_per_mol": 59.9, "log10_of_the_rate_per_second_with_1_mol_per_L_of_etchant_with_its_parts_together": {"ωB97M-V": 2.3, "PBE0-D3(BJ)": 2.3, "r²SCAN-D4": 3.4, "LC-ωPBE-D3(BJ)": 1.3, "ωB97M-V in C-PCM": 1.4}}, {"celsius": 80, "barrier_by_ωB97M-V_kJ_per_mol": 73.1, "log10_of_the_rate_per_second_with_1_mol_per_L_of_etchant_with_its_parts_together": {"ωB97M-V": 2.1, "PBE0-D3(BJ)": 2.0, "r²SCAN-D4": 3.0, "LC-ωPBE-D3(BJ)": 1.2, "ωB97M-V in C-PCM": 1.3}}], "another_path": {"mechanism": "associative: the centre takes a new group, and the bond breaks afterwards", "points": ["the reactants' complex", {"point": "saddle 4", "what": "Between the two ends of its descents, Si6–F10 forms and H27 moves from F10 to O13.", "unstable_mode_per_cm": "186i", "that_mode_mostly_changes": ["Si6–F10", "F10–H27"], "free_energy_at_25_C_kJ_per_mol": {"ωB97M-V": 60.2, "PBE0-D3(BJ)": 61.4, "r²SCAN-D4": 55.9, "LC-ωPBE-D3(BJ)": 65.0, "ωB97M-V in C-PCM": 62.7}, "energy_without_thermal_terms_by_ωB97M-V_kJ_per_mol": -21.9, "centre": "Si6", "centre's_charge": 1.93, "centre's_neighbours": [{"atoms": "Si6–O5", "group": "O(Si), which leaves", "length_ang": 1.65, "bond_order": 0.65, "charge": -1.02, "hydrogen_bonds_accepted": 0}, {"atoms": "Si6–O7", "group": "OH", "length_ang": 1.704, "bond_order": 0.61, "charge": -0.87, "hydrogen_bonds_accepted": 1, "angle_from_the_leaving_atom": 100}, {"atoms": "Si6–O8", "group": "OH", "length_ang": 1.643, "bond_order": 0.77, "charge": -0.9, "hydrogen_bonds_accepted": 0, "angle_from_the_leaving_atom": 116}, {"atoms": "Si6–O9", "group": "OH", "length_ang": 1.655, "bond_order": 0.72, "charge": -0.88, "hydrogen_bonds_accepted": 1, "angle_from_the_leaving_atom": 115}, {"atoms": "Si6–F10", "group": "F", "length_ang": 2.074, "bond_order": 0.27, "charge": -0.6, "hydrogen_bonds_accepted": 1, "angle_from_the_leaving_atom": 85}], "other_changing_bonds": [{"atoms": "F10–H27", "length_ang": 1.287, "bond_order": 0.28}, {"atoms": "O13–H27", "length_ang": 1.096, "bond_order": 0.54}]}, {"point": "intermediate 3", "what": "an adduct", "molecules": "Si₂H₅O₆F₂⁻ + 2 H₃O⁺ + 2 H₂O", "free_energy_at_25_C_kJ_per_mol": {"ωB97M-V": 30.8, "PBE0-D3(BJ)": 31.7, "r²SCAN-D4": 25.4, "LC-ωPBE-D3(BJ)": 34.4, "ωB97M-V in C-PCM": 33.2}, "energy_without_thermal_terms_by_ωB97M-V_kJ_per_mol": -59.6, "centre": "Si6", "centre's_charge": 1.93, "centre's_neighbours": [{"atoms": "Si6–O5", "group": "O(Si), which leaves", "length_ang": 1.724, "bond_order": 0.54, "charge": -1.04, "hydrogen_bonds_accepted": 0}, {"atoms": "Si6–O7", "group": "OH", "length_ang": 1.67, "bond_order": 0.72, "charge": -0.91, "hydrogen_bonds_accepted": 0, "angle_from_the_leaving_atom": 92}, {"atoms": "Si6–O8", "group": "OH", "length_ang": 1.707, "bond_order": 0.61, "charge": -0.82, "hydrogen_bonds_accepted": 1, "angle_from_the_leaving_atom": 88}, {"atoms": "Si6–O9", "group": "OH", "length_ang": 1.696, "bond_order": 0.64, "charge": -0.85, "hydrogen_bonds_accepted": 1, "angle_from_the_leaving_atom": 90}, {"atoms": "Si6–F10", "group": "F", "length_ang": 1.728, "bond_order": 0.49, "charge": -0.65, "hydrogen_bonds_accepted": 0, "angle_from_the_leaving_atom": 177}]}, {"point": "saddle 5", "what": "Between the two ends of its descents, H22 moves from O11 to O5.", "unstable_mode_per_cm": "329i", "that_mode_mostly_changes": ["O11–H22", "O5–H22"], "free_energy_at_25_C_kJ_per_mol": {"ωB97M-V": 39.6, "PBE0-D3(BJ)": 41.9, "r²SCAN-D4": 35.3, "LC-ωPBE-D3(BJ)": 44.8, "ωB97M-V in C-PCM": 44.5}, "energy_without_thermal_terms_by_ωB97M-V_kJ_per_mol": -44.3, "centre": "Si6", "centre's_charge": 1.94, "centre's_neighbours": [{"atoms": "Si6–O5", "group": "OH(Si), which leaves", "length_ang": 1.931, "bond_order": 0.36, "charge": -0.91, "hydrogen_bonds_accepted": 0}, {"atoms": "Si6–O7", "group": "OH", "length_ang": 1.68, "bond_order": 0.66, "charge": -0.85, "hydrogen_bonds_accepted": 1, "angle_from_the_leaving_atom": 85}, {"atoms": "Si6–O8", "group": "OH", "length_ang": 1.652, "bond_order": 0.74, "charge": -0.91, "hydrogen_bonds_accepted": 0, "angle_from_the_leaving_atom": 90}, {"atoms": "Si6–O9", "group": "OH", "length_ang": 1.663, "bond_order": 0.7, "charge": -0.9, "hydrogen_bonds_accepted": 0, "angle_from_the_leaving_atom": 85}, {"atoms": "Si6–F10", "group": "F", "length_ang": 1.678, "bond_order": 0.53, "charge": -0.64, "hydrogen_bonds_accepted": 0, "angle_from_the_leaving_atom": 178}], "other_changing_bonds": [{"atoms": "O5–H22", "length_ang": 1.155, "bond_order": 0.46}, {"atoms": "O11–H22", "length_ang": 1.267, "bond_order": 0.36}]}, {"point": "intermediate 4", "what": "an adduct", "molecules": "Si₂H₆O₆F₂ + H₃O⁺ + 3 H₂O", "free_energy_at_25_C_kJ_per_mol": {"ωB97M-V": 31.7, "PBE0-D3(BJ)": 36.1, "r²SCAN-D4": 31.5, "LC-ωPBE-D3(BJ)": 37.3, "ωB97M-V in C-PCM": 33.2}, "energy_without_thermal_terms_by_ωB97M-V_kJ_per_mol": -48.5, "centre": "Si6", "centre's_charge": 1.94, "centre's_neighbours": [{"atoms": "Si6–O5", "group": "OH(Si), which leaves", "length_ang": 1.907, "bond_order": 0.37, "charge": -0.88, "hydrogen_bonds_accepted": 0}, {"atoms": "Si6–O7", "group": "OH", "length_ang": 1.662, "bond_order": 0.7, "charge": -0.9, "hydrogen_bonds_accepted": 0, "angle_from_the_leaving_atom": 86}, {"atoms": "Si6–O8", "group": "OH", "length_ang": 1.653, "bond_order": 0.73, "charge": -0.91, "hydrogen_bonds_accepted": 0, "angle_from_the_leaving_atom": 86}, {"atoms": "Si6–O9", "group": "OH", "length_ang": 1.681, "bond_order": 0.66, "charge": -0.85, "hydrogen_bonds_accepted": 1, "angle_from_the_leaving_atom": 86}, {"atoms": "Si6–F10", "group": "F", "length_ang": 1.69, "bond_order": 0.53, "charge": -0.64, "hydrogen_bonds_accepted": 0, "angle_from_the_leaving_atom": 179}]}, {"point": "saddle 6", "what": "Between the two ends of its descents, Si6–O5 breaks.", "unstable_mode_per_cm": "70i", "that_mode_mostly_changes": ["O5–Si6"], "free_energy_at_25_C_kJ_per_mol": {"ωB97M-V": 42.5, "PBE0-D3(BJ)": 47.8, "r²SCAN-D4": 43.7, "LC-ωPBE-D3(BJ)": 51.7, "ωB97M-V in C-PCM": 47.4}, "energy_without_thermal_terms_by_ωB97M-V_kJ_per_mol": -45.4, "centre": "Si6", "centre's_charge": 1.96, "centre's_neighbours": [{"atoms": "Si6–O5", "group": "OH(Si), which leaves", "length_ang": 2.138, "bond_order": 0.25, "charge": -0.88, "hydrogen_bonds_accepted": 0}, {"atoms": "Si6–O7", "group": "OH", "length_ang": 1.651, "bond_order": 0.71, "charge": -0.89, "hydrogen_bonds_accepted": 1, "angle_from_the_leaving_atom": 83}, {"atoms": "Si6–O8", "group": "OH", "length_ang": 1.638, "bond_order": 0.77, "charge": -0.9, "hydrogen_bonds_accepted": 0, "angle_from_the_leaving_atom": 85}, {"atoms": "Si6–O9", "group": "OH", "length_ang": 1.665, "bond_order": 0.68, "charge": -0.86, "hydrogen_bonds_accepted": 1, "angle_from_the_leaving_atom": 81}, {"atoms": "Si6–F10", "group": "F", "length_ang": 1.651, "bond_order": 0.56, "charge": -0.62, "hydrogen_bonds_accepted": 0, "angle_from_the_leaving_atom": 178}]}, "the products' complex"], "barrier_at_25_C_kJ_per_mol": {"ωB97M-V": 60.2, "PBE0-D3(BJ)": 61.4, "r²SCAN-D4": 55.9, "LC-ωPBE-D3(BJ)": 65.0, "ωB97M-V in C-PCM": 62.7}}, "net_reaction": {"about": "That bond's reaction with the neutral reagent, between separate molecules in the continuum with no explicit water, each at 1 mol/L but for water, which is pure. Against eight measured equilibria, ωB97M-V's net reactions are 28 kJ/mol (109%) too favourable for the four in which HF replaces a borate's OH, and 6 (47%) off on average for the rest. Against the NBS tables (Wagman et al., J. Phys. Chem. Ref. Data 11, Suppl. 2, 1982), ωB97M-V in SMD hydrates a lone HF 14 kJ/mol (43%) too weakly, and a water 4 kJ/mol (16%) too strongly, which by itself makes the side with HF too high.", "smiles": "F + O[Si](O)(O)O[Si](O)(O)F >> O[Si](O)(O)F + O[Si](O)(O)F", "free_energy_at_25_C_kJ_per_mol": {"ωB97M-V": -32.3, "PBE0-D3(BJ)": -30.6, "r²SCAN-D4": -34.7, "LC-ωPBE-D3(BJ)": -29.4, "CCSD(T)": -31.2, "ωB97M-V in C-PCM": -28.9}, "energy_without_thermal_terms_by_ωB97M-V_kJ_per_mol": -20.5}, "other_saddles_or_held_points": {"about": "These are the structures' own B3LYP-D4 energies, with no thermal terms, above the reactants' complex. None is on the paths above.", "list": [{"between": ["the products' complex", "intermediate 3"], "is_a_saddle": true, "energy_kJ_per_mol": 54.3, "changing_bonds_ang": ["O–Si 1.88", "O–H 1.24", "O–H 1.19"]}]}, "starts_in_the_search": 10126, "series": ["Si(OH)₃ bound to another Si through O, in which what changes is the group that leaves", "Si(OH)₃–OSi(OH)₂F with each etchant"], "structures_ang": {"the separate cluster": ["O -1.373 -2.008 1.056", "Si -1.193 -0.834 -0.059", "O -0.459 -1.336 -1.431", "O -2.723 -0.322 -0.278", "O -0.245 0.373 0.488", "Si 1.176 1.127 0.499", "O 1.483 1.993 -0.837", "O 2.341 0.025 0.709", "F 1.125 2.130 1.755", "H -0.593 -2.498 1.358", "H -0.848 -2.066 -1.935", "H -2.898 0.391 -0.910", "H 0.929 2.752 -1.075", "H 3.277 0.275 0.660"], "the reactants' complex": ["O 0.024 0.638 2.136", "Si 1.359 -0.275 1.903", "O 2.570 0.635 1.365", "F 1.854 -0.892 3.294", "O 1.003 -1.545 0.958", "Si 0.224 -2.052 -0.377", "O 0.169 -3.669 -0.234", "O -1.226 -1.317 -0.502", "O 1.014 -1.581 -1.742", "F 1.970 2.277 -0.576", "O -1.437 1.202 -1.587", "O -2.331 -0.627 1.869", "O 1.032 0.979 -2.426", "O -0.318 2.576 0.319", "H 0.648 2.578 -0.061", "H 2.421 1.265 0.608", "H -0.272 -4.199 -0.916", "H -1.731 -1.151 0.337", "H 1.796 -2.079 -2.031", "H 1.507 1.524 -1.667", "H 1.138 0.003 -2.215", "H -2.249 1.419 -2.073", "H -3.105 -0.042 1.818", "H -2.569 -1.321 2.506", "H -0.866 0.188 2.157", "H 0.047 1.150 -2.291", "H -1.517 0.269 -1.269", "H -0.279 1.935 1.091", "H -0.876 2.115 -0.394"], "saddle 1": ["O -1.467 -2.343 0.683", "Si 0.120 -1.998 0.944", "O 0.389 -1.287 2.366", "F 0.921 -3.384 1.007", "O 0.605 -1.162 -0.321", "Si 0.853 -0.295 -1.678", "O -0.526 -0.825 -2.516", "O 2.005 -0.796 -2.724", "O 0.443 1.307 -1.583", "F 2.614 0.426 -0.595", "O -1.850 1.549 -0.057", "O -0.228 1.335 2.169", "O 2.278 1.527 1.468", "O -2.618 -0.715 -1.054", "H -1.991 -2.774 1.377", "H 0.123 -0.335 2.440", "H -0.638 -0.507 -3.424", "H 2.914 -0.575 -2.473", "H 1.127 1.898 -1.235", "H 2.778 1.078 2.172", "H -2.404 2.339 -0.159", "H -1.082 1.667 -0.669", "H -1.859 -0.779 -1.753", "H 1.298 1.495 1.732", "H -0.885 1.474 1.442", "H -0.515 1.886 2.915", "H 2.439 0.979 0.503", "H -2.360 -1.389 -0.355", "H -2.483 0.202 -0.621"], "intermediate 1": ["O 0.897 -3.377 0.854", "Si 0.615 -1.822 1.210", "O -0.960 -1.462 1.465", "F 1.317 -1.456 2.605", "O 1.238 -0.934 0.045", "Si 1.524 0.176 -1.126", "O 0.350 -0.867 -2.238", "O 2.681 -0.145 -2.252", "O 0.459 1.440 -1.359", "F 2.532 1.116 -0.122", "O -2.126 1.444 -0.575", "O -1.352 1.171 1.850", "O 1.004 2.138 2.023", "O -1.971 -1.241 -1.016", "H 0.570 -4.081 1.436", "H -1.510 -1.501 0.636", "H 0.225 -0.550 -3.149", "H 3.541 0.268 -2.085", "H 0.763 2.283 -0.987", "H 1.405 1.927 2.881", "H -1.240 1.533 -1.009", "H -2.674 2.184 -0.877", "H -0.565 -1.050 -1.859", "H -0.397 1.571 1.916", "H -1.719 1.378 0.912", "H -1.249 0.176 1.863", "H 1.623 1.786 1.351", "H -2.661 -1.784 -1.429", "H -2.320 -0.321 -0.962"], "saddle 2": ["O -1.758 -1.268 2.059", "Si -1.272 0.236 1.762", "O -0.216 0.611 2.930", "F -2.534 1.230 1.814", "O -0.649 0.342 0.233", "Si 0.307 1.767 -0.516", "O 1.655 0.696 -0.524", "O -0.685 1.771 -1.833", "O -0.028 2.585 0.882", "F 1.282 2.960 -1.160", "O -0.836 -1.664 -1.116", "O 1.754 -1.711 0.204", "O -2.920 -2.768 0.100", "O 3.957 1.218 -1.446", "H -2.262 -1.807 1.400", "H 0.224 1.471 2.829", "H 2.576 0.966 -0.911", "H -1.465 1.199 -1.795", "H 0.350 3.473 0.961", "H 1.675 -1.828 1.165", "H -1.653 -2.156 -0.819", "H -0.752 -0.611 -0.447", "H -0.930 -1.474 -2.065", "H 0.946 -2.106 -0.173", "H -3.818 -2.540 -0.193", "H -2.929 -3.729 0.245", "H 1.669 -0.288 -0.179", "H 3.937 1.441 -2.391", "H 4.375 1.982 -1.016"], "intermediate 2": ["O -1.902 -1.834 1.762", "Si -1.499 -0.281 1.810", "O -0.328 0.000 2.889", "F -2.822 0.523 2.211", "O -1.051 0.227 0.285", "Si -0.124 1.872 -0.242", "O 1.204 0.841 -0.515", "O -1.207 2.067 -1.459", "O -0.435 2.334 1.309", "F 0.764 3.202 -0.676", "O -1.570 -1.310 -1.692", "O 1.715 -1.444 0.245", "O -0.388 -3.145 -0.008", "O 3.450 1.627 -1.394", "H -1.364 -2.455 1.202", "H 0.036 0.903 2.883", "H 2.096 1.217 -0.879", "H -1.984 1.492 -1.493", "H -0.088 3.197 1.580", "H 1.950 -1.431 1.187", "H -2.517 -1.345 -1.911", "H -1.273 -0.398 -0.505", "H -1.125 -1.016 -2.505", "H 1.001 -2.127 0.154", "H -0.825 -2.779 -0.807", "H -0.310 -4.103 -0.138", "H 1.352 -0.171 -0.171", "H 3.393 2.019 -2.281", "H 3.849 2.318 -0.839"], "saddle 3": ["O -1.924 -1.845 1.762", "Si -1.531 -0.288 1.811", "O -0.374 0.005 2.901", "F -2.865 0.506 2.198", "O -1.069 0.221 0.294", "Si -0.106 1.871 -0.234", "O 1.191 0.820 -0.516", "O -1.204 2.086 -1.435", "O -0.412 2.322 1.324", "F 0.783 3.204 -0.660", "O -1.574 -1.317 -1.699", "O 1.715 -1.411 0.250", "O -0.343 -3.103 -0.011", "O 3.453 1.603 -1.450", "H -1.367 -2.457 1.213", "H -0.005 0.906 2.873", "H 2.065 1.195 -0.891", "H -1.985 1.515 -1.461", "H -0.064 3.184 1.596", "H 1.939 -1.384 1.195", "H -2.520 -1.372 -1.914", "H -1.286 -0.397 -0.498", "H -1.140 -1.010 -2.513", "H 0.992 -2.093 0.150", "H -0.795 -2.751 -0.809", "H -0.219 -4.056 -0.148", "H 1.372 -0.250 -0.140", "H 3.379 2.043 -2.313", "H 3.892 2.254 -0.877"], "the products' complex": ["O 1.448 1.318 -0.507", "Si 2.069 -0.108 -0.989", "O 1.804 -0.345 -2.562", "F 3.662 -0.078 -0.807", "O 1.462 -1.356 -0.124", "Si -2.161 1.222 0.303", "O -1.270 1.416 -1.038", "O -1.612 1.975 1.615", "O -2.360 -0.399 0.509", "F -3.604 1.845 0.001", "O -0.956 -2.117 -0.878", "O 1.355 -1.077 2.528", "O -0.912 -0.610 -2.959", "O 0.995 1.604 2.098", "H 1.390 1.516 0.472", "H 0.871 -0.440 -2.871", "H -0.292 1.513 -0.934", "H -0.657 1.867 1.880", "H 1.441 -1.302 0.875", "H -2.841 -0.742 1.279", "H -1.543 -1.544 -0.287", "H -1.011 -1.666 -1.796", "H -0.011 -1.946 -0.560", "H 0.605 -1.533 2.945", "H 2.142 -1.385 3.007", "H -1.413 -0.729 -3.782", "H -1.252 0.202 -2.524", "H 1.164 0.688 2.428", "H 1.485 2.209 2.677"], "saddle 4": ["O 1.759 -1.113 2.190", "Si 0.453 -1.073 1.207", "O -0.271 -2.516 1.024", "F -0.695 -0.186 1.883", "O 0.964 -0.395 -0.138", "Si 0.868 0.740 -1.332", "O -0.424 0.105 -2.243", "O 1.995 0.625 -2.522", "O 0.050 2.121 -0.927", "F 2.409 1.674 -0.305", "O -2.521 1.965 0.136", "O -2.913 -2.360 0.088", "O 3.636 0.587 1.423", "O -2.767 -0.173 -1.252", "H 1.732 -1.511 3.075", "H 0.210 -3.276 0.659", "H -0.198 -0.635 -2.826", "H 2.884 0.920 -2.277", "H 0.564 2.735 -0.381", "H 3.009 -0.079 1.837", "H -1.619 2.158 -0.213", "H -3.080 2.697 -0.166", "H -1.833 -0.130 -1.678", "H 3.883 1.228 2.115", "H -3.524 -2.311 0.840", "H -2.029 -2.529 0.481", "H 3.083 1.106 0.633", "H -2.832 -1.026 -0.684", "H -2.796 0.652 -0.644"], "intermediate 3": ["O 0.545 1.335 -2.365", "Si 1.367 0.884 -1.022", "O 2.024 -0.579 -1.340", "F 2.561 1.946 -0.816", "O 0.510 0.725 0.295", "Si -0.628 1.506 1.329", "O -0.165 3.013 0.777", "O 0.130 0.744 2.655", "O -1.900 0.669 0.583", "F -1.753 2.219 2.430", "O -1.659 -1.509 -0.686", "O 1.210 -1.477 2.487", "O -1.225 -0.741 -3.091", "O 0.684 -2.431 0.141", "H 0.155 2.222 -2.418", "H 2.534 -0.733 -2.149", "H -0.643 3.749 1.184", "H -0.293 0.892 3.515", "H 0.764 -0.503 2.553", "H -2.775 0.825 0.968", "H -1.771 -0.628 -0.152", "H -1.516 -1.236 -1.669", "H -0.807 -1.938 -0.366", "H 1.013 -1.880 1.567", "H 2.176 -1.380 2.566", "H -2.028 -0.438 -3.543", "H -0.663 0.059 -2.983", "H 1.282 -1.939 -0.475", "H 0.873 -3.376 0.024"], "saddle 5": ["O -1.869 -1.216 0.957", "Si -1.645 0.362 0.649", "O -0.956 1.080 1.937", "F -3.061 1.054 0.366", "O -0.739 0.436 -0.708", "Si 0.276 1.932 -1.388", "O 1.615 0.969 -1.073", "O -0.496 1.780 -2.841", "O -0.435 2.791 -0.154", "F 1.211 3.214 -1.934", "O -0.392 -1.522 -2.090", "O 1.459 -0.007 2.841", "O 2.033 -0.981 0.560", "O 0.256 -2.848 0.134", "H -2.519 -1.518 1.611", "H -0.661 1.991 1.745", "H 2.464 1.368 -1.321", "H -1.225 1.145 -2.891", "H -0.183 3.724 -0.095", "H 1.351 -0.677 3.534", "H -0.138 -2.231 -1.443", "H -0.609 -0.505 -1.366", "H -1.216 -1.814 -2.515", "H 0.561 0.364 2.687", "H 1.828 -0.614 1.505", "H 1.387 -1.743 0.390", "H 1.837 -0.233 -0.107", "H 0.410 -3.768 0.400", "H -0.543 -2.534 0.609"], "intermediate 4": ["O 0.126 2.496 -1.856", "Si 1.219 1.736 -0.935", "O 2.081 0.679 -1.785", "F 2.285 2.781 -0.351", "O 0.498 1.008 0.366", "Si -1.095 1.503 1.289", "O -0.785 3.038 0.734", "O -0.355 0.907 2.642", "O -1.885 0.441 0.252", "F -2.525 1.932 2.080", "O -1.109 -1.699 -0.889", "O 1.776 -0.921 1.229", "O 0.648 -1.368 -2.802", "O 0.075 -3.050 1.002", "H -0.512 3.038 -1.356", "H 1.613 -0.085 -2.210", "H -1.450 3.704 0.963", "H -0.902 0.935 3.441", "H 1.027 0.163 0.778", "H -2.843 0.378 0.394", "H -1.376 -0.804 -0.460", "H -0.440 -1.547 -1.633", "H -0.665 -2.263 -0.174", "H 2.032 -0.782 2.155", "H 1.209 -1.731 1.223", "H 1.159 -2.183 -2.944", "H 0.241 -1.165 -3.662", "H -0.497 -3.232 1.766", "H 0.451 -3.908 0.744"], "saddle 6": ["O 1.549 2.374 -1.115", "Si 1.710 0.963 -0.345", "O 1.824 -0.345 -1.299", "F 3.104 0.987 0.439", "O 0.503 0.811 0.765", "Si -1.448 1.677 0.888", "O -1.107 2.148 -0.658", "O -0.845 2.516 2.158", "O -1.872 0.080 1.096", "F -2.972 2.304 0.997", "O -1.207 -1.871 -0.480", "O 0.843 -1.089 2.434", "O -0.500 -0.693 -2.700", "O 1.141 -2.686 0.198", "H 0.609 2.654 -1.175", "H 1.070 -0.506 -1.919", "H -1.801 2.660 -1.102", "H 0.091 2.386 2.366", "H 0.625 0.069 1.472", "H -2.800 -0.061 1.350", "H -1.447 -1.121 0.162", "H -1.022 -1.438 -1.378", "H -0.315 -2.272 -0.179", "H 1.042 -1.834 1.824", "H 1.640 -0.973 2.975", "H -0.553 -1.199 -3.528", "H -0.953 0.149 -2.872", "H 1.424 -3.594 0.008", "H 1.667 -2.096 -0.382"]}, "run_times": ["search by a learned potential (OrbMol-v2) plus a model of solvation (29 atoms): 922 s on 32 vCPUs (AMD EPYC).", "convergence of saddles, with the descents to their ends, by B3LYP-D4 in C-PCM water, in PySCF, 10 runs (29 atoms): 320 to 993 s each on 16 vCPUs (AMD EPYC, Intel Xeon).", "relaxation of the lowest candidates by B3LYP-D4 in C-PCM water, in PySCF, 7 runs (29 atoms): 119 to 623 s each on 16 vCPUs (AMD EPYC, Intel Xeon).", "vibrations by B3LYP-D4 in C-PCM water, in PySCF, 12 runs (29 atoms): 529 to 1,209 s each on 32 vCPUs (AMD EPYC, Intel Xeon).", "def2-TZVPD single points in PySCF, in four functionals in SMD water, and in ωB97M-V also in C-PCM and a vacuum, 13 runs (29 atoms): 528 to 910 s each on 8 vCPUs (AMD EPYC, Intel Xeon).", "search by a learned potential (OrbMol-v2) plus a model of solvation, 2 runs (14 to 15 atoms): 110 to 392 s each on 16 vCPUs (AMD EPYC, Intel Xeon).", "relaxation of the lowest candidates by B3LYP-D4 in C-PCM water, in PySCF (14 atoms): 283 s on 8 vCPUs (AMD EPYC).", "vibrations by B3LYP-D4 in C-PCM water, in PySCF (14 atoms): 184 s on 16 vCPUs (AMD EPYC).", "relaxation of the lowest candidates by B3LYP-D4 in C-PCM water, in PySCF, 3 runs (2 to 15 atoms): 12 to 165 s each on 4 vCPUs (AMD EPYC, Intel Xeon).", "vibrations by B3LYP-D4 in C-PCM water, in PySCF, 3 runs (2 to 15 atoms): 7 to 311 s each on 4 vCPUs (AMD EPYC).", "search by a learned potential (OrbMol-v2) plus a model of solvation, 2 runs (2 to 8 atoms): 11 to 142 s each on 4 vCPUs (AMD EPYC).", "def2-TZVPD single points in PySCF, in four functionals in SMD water, and in ωB97M-V also in C-PCM and a vacuum, 4 runs (2 to 15 atoms): 11 to 247 s each on 4 vCPUs (AMD EPYC)."]}